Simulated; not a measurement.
{"formula": "HfPd6Cu5", "space_group": "Cmmm", "property": "plasma frequency and Fermi velocity", "method": {"name": "r²SCAN", "program": "The DFT code and BoltzTraP2 26.3.1", "known_error": "In our tests on 28 metals, its plasma frequencies missed the measured ones by 13% in the median and were mostly too high, most of all in the magnets Fe and FeSn, at 1.7 and 2.6 times the measured."}, "notes": ["BoltzTraP2 interpolated the bands from 1428 irreducible k-points. The sums over the Fermi surface are at 300 K, without spin–orbit coupling. The plasma frequency is Drude's, unscreened. All electrons are taken to have one mean free path λ, which isn't calculated. Correlations that make electrons heavier are left out."], "values": {"plasma_frequency_eV": 4.65, "rms_fermi_velocity_1e5_m_per_s": 5.96, "resistivity_times_mean_free_path_1e-16_ohm_m2": 14.6, "lowest_plasma_frequency_eV": 4.14, "highest_plasma_frequency_eV": 4.93, "resistivity_times_mean_free_path_along_best_axis_1e-16_ohm_m2": 13.2, "resistivity_times_mean_free_path_along_worst_axis_1e-16_ohm_m2": 17.9}, "structure": {"cell": {"a": 4.034, "b": 12.013, "c": 6.896}, "sites": [["Hf", "2a", 0, 0, 0], ["Pd", "4l", 0, 0.5, 0.2567], ["Pd", "8n", 0, 0.1684, 0.256], ["Cu", "2d", 0, 0, 0.5], ["Cu", "4i", 0, 0.3288, 0], ["Cu", "4j", 0, 0.3357, 0.5]], "relaxed_in": "r²SCAN", "starting_structure": "a calculated one from the Alexandria database"}, "ground_state": {"method": "r²SCAN", "program": "dft", "energy_above_hull_meV_per_atom": 30, "magnetic_order": "none"}, "notes_on_the_results": {"notes": ["The plasma frequency is 4.93 eV along a, 4.83 along c and 4.14 along b, with a root mean square of 4.65. On their own k-mesh, these sums have 0.32 states per eV and atom at the Fermi level.", "The resistivity times λ is 13.2 × 10⁻¹⁶ Ω m² along c, 13.6 along a and 17.9 along b, with a harmonic mean of 14.6.", "The remaining notes are on the crystal's structure and ground state.", "The crystal's relaxation began in space group P2/m with 12 atoms in the primitive cell, and ended within 0.03 Å of the higher symmetry of space group Cmmm."]}, "run_times": {"this_property": ["r²SCAN single point with band energies, 8 runs (12 atoms, 300 k-points): from 18 s (bands at 88 k-points) to 48 s (bands at 551 k-points) on 16 vCPUs (Intel Xeon), summing to 4.8 min.", "BoltzTraP2, band interpolation and Boltzmann transport, 4 runs (12 atoms, 6 bands): from 6 s (88 irreducible k-points) to 11 s (1,428 irreducible k-points) on 4 vCPUs (AMD EPYC), summing to 29 s.", "Together these used 79 vCPU-minutes."]}}